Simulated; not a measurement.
{"material": "amorphous Al₀.₉Si₀.₁N₁.₀₃ on 4H-SiC", "family": "amorphous insulators on GaN and silicon carbide", "design": {"channel": "4H-SiC", "host": "Al", "guest": "Si", "share": 0.1, "nitrogen": 1}, "what": "one cell of amorphous Al₀.₉Si₀.₁N₁.₀₃", "formula": "Al59N67Si6", "method": "Quenched from the melt with the learned potential PET-MAD, which also gave the vibrations, and relaxed with its cell in r²SCAN (our DFT code). The gap with vibrations is from one snapshot, so its difference from the gap at rest is noisy. A gap is at Γ. It passes over one filled level for every 20 anions, and up to as many empty ones that are spread over fewer than ten atoms. Our DFT code is version 0.2.0, and VASP is version 6.6.1, in our patched build r10. PET-MAD gives forces in two ways, as the gradient of its energy and by a quicker direct prediction, which needn't agree with it. This cell was quenched with the gradient, and the glasses in the method's own check against measurements with the direct forces. The optical permittivity is from r²SCAN in VASP.", "check_against_measurements": {"summary": "Barriers for holes were compared with 18 photoemission values from three groups, mostly of simple oxides on GaN. A change of insulator within one group's values was 0.63 eV off, against 1.03 eV for predicting no change, but among the metal oxides alone it was hardly better than predicting no change. Barriers for electrons failed the same check (1.6 eV off, no better than no change), and oxynitrides, the interface's own dipole and the other properties are unchecked.", "properties": {"barrier for holes": {"bar": "missed, with an error in a change of 0.63 eV, where 0.5 was allowed and predicting no change gives 1.03", "least_change_taken_as_resolved": "0.65 eV"}}, "failed": {"barrier for electrons": "an error in a change of 1.63 eV, against a bar of 0.50 and 1.60 for predicting no change"}}, "known_limit": "Against 12 measured cases on GaN and SiC, ten of this method's conduction edges were within about 0.8 eV, as often high as low. MgO's was about 3 eV too low, and that of an oxide of Al and Ti 1.5 eV too high. So a change in the barrier for electrons between insulators was no better than predicting none.", "caveats": ["By our own rule, a cell is partly crystallised if its cations' strongest Bragg peak is over half a perfect crystal's. Glassy ones have 0.15 to 0.4 of it, and some lie between.", "The hybrid's gaps of these glasses can miss those of real films by about 2 eV either way. Silica's is 9.9 eV against a measured 8.9 (Afanas'ev and Stesmans, 2000), and MgO's barriers on GaN are 2.3 eV for holes and 0.1 for electrons, against a measured 1.2 and 2.8 (Supardan and colleagues, 2019)."], "quench_ps": 13.8, "partly_crystallised": false, "density_g_cm3": 3.094, "optical_permittivity_zz": 4.483, "gap_ev": {"r2scan": 2.749, "hse06": 3.471, "dielectric_dependent_pbe0": 3.998, "dielectric_dependent_pbe0_with_vibrations": 3.587}, "cations": {"Al": {"anions_around": 4.051, "median_bond_angstrom": 1.9}, "Si": {"anions_around": 4.0, "median_bond_angstrom": 1.754}}, "largest_force_left_ev_angstrom": 0.015, "structure_from_learned_potential": {"lattice_angstrom": [[11.332, 0.0, 0.0], [0.0, 11.332, 0.0], [0.0, 0.0, 11.332]], "sites_fractional": [["Al", 0.3792, 0.7409, 0.7806], ["Al", 0.8739, 0.6817, 0.643], ["Al", 0.9559, 0.7548, 0.4034], ["N", 0.2429, 0.659, 0.3748], ["N", 0.9087, 0.4758, 0.5651], ["Al", 0.0717, 0.9, 0.9868], ["Al", 0.1425, 0.6524, 0.245], ["Al", 0.422, 0.1212, 0.0879], ["Al", 0.4535, 0.2968, 0.3192], ["N", 0.4285, 0.0322, 0.5081], ["N", 0.6084, 0.8788, 0.64], ["Al", 0.6256, 0.567, 0.7002], ["N", 0.9266, 0.3896, 0.9382], ["N", 0.6148, 0.2943, 0.9138], ["N", 0.8381, 0.6374, 0.0269], ["N", 0.6849, 0.6097, 0.2769], ["N", 0.8453, 0.3936, 0.1987], ["N", 0.1662, 0.0015, 0.907], ["Al", 0.1032, 0.5827, 0.0355], ["Al", 0.2615, 0.1093, 0.523], ["Al", 0.0839, 0.2549, 0.4437], ["N", 0.5541, 0.0228, 0.1025], ["Al", 0.4031, 0.6217, 0.3763], ["N", 0.1902, 0.0543, 0.6568], ["N", 0.5029, 0.7451, 0.4229], ["Al", 0.3031, 0.0637, 0.281], ["Al", 0.5459, 0.3844, 0.0264], ["N", 0.5727, 0.3717, 0.2128], ["N", 0.0457, 0.999, 0.1205], ["Al", 0.1075, 0.6677, 0.8261], ["N", 0.3807, 0.6546, 0.923], ["Al", 0.8755, 0.534, 0.8912], ["N", 0.5015, 0.2681, 0.4807], ["Al", 0.9485, 0.9368, 0.7571], ["Si", 0.9897, 0.534, 0.4513], ["Al", 0.8523, 0.0742, 0.9033], ["Al", 0.2553, 0.424, 0.4384], ["Al", 0.5677, 0.7356, 0.5722], ["N", 0.539, 0.1446, 0.7018], ["N", 0.6833, 0.799, 0.9226], ["Al", 0.0742, 0.3649, 0.8816], ["Al", 0.427, 0.8866, 0.1546], ["N", 0.8438, 0.8457, 0.6788], ["N", 0.963, 0.6116, 0.7691], ["Al", 0.2431, 0.8993, 0.6687], ["Al", 0.139, 0.1197, 0.0339], ["N", 0.4527, 0.1406, 0.2656], ["N", 0.1565, 0.5123, 0.893], ["N", 0.0858, 0.8236, 0.3163], ["Al", 0.2031, 0.2573, 0.2114], ["Al", 0.604, 0.7568, 0.2928], ["Al", 0.8231, 0.1291, 0.4121], ["N", 0.4453, 0.5775, 0.2234], ["Al", 0.1884, 0.6837, 0.5673], ["Al", 0.7535, 0.5769, 0.4256], ["Al", 0.4835, 0.9896, 0.6615], ["N", 0.1648, 0.1068, 0.3665], ["Al", 0.6873, 0.6318, 0.9553], ["N", 0.5902, 0.5432, 0.0492], ["N", 0.8997, 0.6036, 0.3526], ["Al", 0.2124, 0.3554, 0.6617], ["N", 0.7093, 0.0477, 0.8266], ["N", 0.5712, 0.4179, 0.6653], ["Al", 0.568, 0.412, 0.5005], ["N", 0.6081, 0.9399, 0.3254], ["N", 0.7842, 0.2876, 0.6786], ["Al", 0.7048, 0.1354, 0.6807], ["N", 0.7966, 0.9046, 0.13], ["N", 0.7264, 0.0696, 0.5328], ["Al", 0.84, 0.8, 0.9989], ["Al", 0.3199, 0.5012, 0.9015], ["N", 0.6888, 0.1681, 0.314], ["Al", 0.2647, 0.7397, 0.012], ["Al", 0.3294, 0.9787, 0.9021], ["N", 0.0804, 0.4228, 0.3901], ["N", 0.4125, 0.1283, 0.9251], ["N", 0.2303, 0.274, 0.5229], ["Al", 0.7183, 0.3287, 0.2796], ["N", 0.3838, 0.9075, 0.7624], ["N", 0.3359, 0.8801, 0.0294], ["N", 0.1048, 0.7407, 0.9736], ["N", 0.4773, 0.6495, 0.6839], ["Al", 0.7789, 0.9202, 0.2972], ["Si", 0.5847, 0.5247, 0.2029], ["N", 0.2138, 0.5145, 0.601], ["N", 0.9584, 0.1001, 0.7696], ["N", 0.0622, 0.284, 0.1487], ["N", 0.3481, 0.3654, 0.7562], ["N", 0.722, 0.4052, 0.4365], ["Al", 0.0107, 0.4108, 0.2366], ["Al", 0.7511, 0.9047, 0.5508], ["N", 0.1663, 0.2326, 0.9079], ["N", 0.9231, 0.912, 0.9146], ["Al", 0.0318, 0.4974, 0.6717], ["Al", 0.6405, 0.8891, 0.0579], ["Al", 0.9067, 0.2989, 0.0706], ["Si", 0.8246, 0.3538, 0.54], ["N", 0.8996, 0.0387, 0.297], ["N", 0.7203, 0.5347, 0.8265], ["Al", 0.5688, 0.1459, 0.8687], ["Al", 0.5719, 0.1228, 0.4708], ["Si", 0.5893, 0.0719, 0.2455], ["N", 0.8128, 0.8276, 0.4202], ["N", 0.5473, 0.7809, 0.1403], ["Si", 0.8957, 0.0329, 0.1385], ["N", 0.8582, 0.1442, 0.0468], ["Al", 0.9436, 0.2326, 0.6788], ["N", 0.0266, 0.5609, 0.1735], ["Al", 0.4527, 0.9015, 0.4148], ["Al", 0.3901, 0.5164, 0.6355], ["N", 0.0235, 0.6676, 0.5321], ["Al", 0.0601, 0.9893, 0.2866], ["Al", 0.1281, 0.1108, 0.795], ["Si", 0.2287, 0.8138, 0.3777], ["N", 0.2528, 0.838, 0.5197], ["Al", 0.4687, 0.655, 0.0687], ["N", 0.3031, 0.365, 0.2817], ["N", 0.0601, 0.3418, 0.7157], ["Al", 0.6876, 0.3734, 0.7937], ["N", 0.267, 0.1302, 0.1347], ["Al", 0.3273, 0.2688, 0.9036], ["Al", 0.4724, 0.2851, 0.6571], ["Al", 0.7017, 0.8829, 0.7817], ["N", 0.2116, 0.7404, 0.7272], ["N", 0.2443, 0.6149, 0.1201], ["Al", 0.8557, 0.5695, 0.1864], ["N", 0.3751, 0.393, 0.0159], ["N", 0.9245, 0.2356, 0.4962], ["N", 0.335, 0.902, 0.2945], ["N", 0.4211, 0.4924, 0.4735], ["N", 0.7102, 0.6407, 0.5762], ["Al", 0.3301, 0.4771, 0.1617]]}, "structure_after_r2scan": {"lattice_angstrom": [[11.293, 0.003, 0.098], [0.003, 11.263, -0.135], [0.098, -0.135, 11.392]], "sites_fractional": [["Al", 0.3789, 0.7418, 0.7812], ["Al", 0.875, 0.6786, 0.6435], ["Al", 0.9549, 0.7536, 0.4036], ["N", 0.2421, 0.6576, 0.3752], ["N", 0.9099, 0.4752, 0.5673], ["Al", 0.0713, 0.9013, 0.9841], ["Al", 0.1432, 0.6553, 0.2455], ["Al", 0.4223, 0.1217, 0.0898], ["Al", 0.4528, 0.298, 0.3217], ["N", 0.4291, 0.0314, 0.5108], ["N", 0.61, 0.8795, 0.6411], ["Al", 0.6258, 0.5694, 0.6993], ["N", 0.9257, 0.3887, 0.938], ["N", 0.6162, 0.296, 0.9103], ["N", 0.8369, 0.6371, 0.0275], ["N", 0.6864, 0.6084, 0.2755], ["N", 0.8465, 0.3931, 0.1987], ["N", 0.1665, 0.0031, 0.9068], ["Al", 0.1054, 0.5844, 0.036], ["Al", 0.2638, 0.1091, 0.5243], ["Al", 0.0841, 0.2525, 0.4423], ["N", 0.5527, 0.0207, 0.1043], ["Al", 0.4031, 0.6213, 0.3778], ["N", 0.1947, 0.0579, 0.6592], ["N", 0.5036, 0.7461, 0.4232], ["Al", 0.2996, 0.0636, 0.2796], ["Al", 0.545, 0.3839, 0.0241], ["N", 0.5731, 0.37, 0.2131], ["N", 0.0453, 0.9985, 0.1199], ["Al", 0.1082, 0.6673, 0.8278], ["N", 0.3831, 0.6544, 0.9216], ["Al", 0.8757, 0.5331, 0.8912], ["N", 0.5007, 0.2673, 0.4824], ["Al", 0.9498, 0.9347, 0.7563], ["Si", 0.9884, 0.5334, 0.4525], ["Al", 0.8511, 0.0743, 0.903], ["Al", 0.2525, 0.4258, 0.4389], ["Al", 0.568, 0.7364, 0.5715], ["N", 0.5394, 0.1456, 0.7024], ["N", 0.6846, 0.7985, 0.9213], ["Al", 0.0744, 0.3656, 0.8803], ["Al", 0.4268, 0.887, 0.1541], ["N", 0.8449, 0.8458, 0.6766], ["N", 0.9642, 0.6114, 0.77], ["Al", 0.2439, 0.9013, 0.672], ["Al", 0.1365, 0.1239, 0.0363], ["N", 0.4497, 0.1408, 0.2661], ["N", 0.1569, 0.513, 0.8929], ["N", 0.0867, 0.8214, 0.3159], ["Al", 0.2029, 0.2592, 0.2113], ["Al", 0.603, 0.7555, 0.2906], ["Al", 0.8223, 0.1296, 0.4117], ["N", 0.4459, 0.5775, 0.2247], ["Al", 0.1842, 0.6861, 0.5692], ["Al", 0.752, 0.576, 0.424], ["Al", 0.4836, 0.9899, 0.6621], ["N", 0.1617, 0.1052, 0.3668], ["Al", 0.6864, 0.632, 0.956], ["N", 0.5904, 0.5416, 0.0497], ["N", 0.9, 0.6003, 0.354], ["Al", 0.2134, 0.3528, 0.6604], ["N", 0.7087, 0.0485, 0.8258], ["N", 0.5724, 0.4188, 0.6654], ["Al", 0.569, 0.4109, 0.5022], ["N", 0.6069, 0.9406, 0.3245], ["N", 0.7845, 0.2872, 0.6783], ["Al", 0.7057, 0.1347, 0.6809], ["N", 0.7957, 0.9049, 0.1291], ["N", 0.7266, 0.0695, 0.5317], ["Al", 0.8407, 0.7996, 0.9967], ["Al", 0.3207, 0.5004, 0.8995], ["N", 0.6885, 0.1672, 0.3141], ["Al", 0.2654, 0.7413, 0.0121], ["Al", 0.3295, 0.9802, 0.9045], ["N", 0.0787, 0.4205, 0.3893], ["N", 0.4146, 0.1292, 0.9283], ["N", 0.2301, 0.2741, 0.5192], ["Al", 0.7187, 0.3275, 0.2785], ["N", 0.3847, 0.9081, 0.7637], ["N", 0.3365, 0.8821, 0.0303], ["N", 0.1053, 0.7412, 0.976], ["N", 0.477, 0.6506, 0.6818], ["Al", 0.7781, 0.9204, 0.296], ["Si", 0.585, 0.5229, 0.2021], ["N", 0.211, 0.5142, 0.6004], ["N", 0.9587, 0.0993, 0.7697], ["N", 0.0635, 0.282, 0.146], ["N", 0.3476, 0.3665, 0.755], ["N", 0.724, 0.4034, 0.4374], ["Al", 0.0109, 0.4114, 0.2364], ["Al", 0.7528, 0.9042, 0.5508], ["N", 0.166, 0.2342, 0.9093], ["N", 0.9235, 0.9114, 0.9125], ["Al", 0.0338, 0.4948, 0.6717], ["Al", 0.6405, 0.8876, 0.0579], ["Al", 0.9077, 0.2995, 0.0693], ["Si", 0.8253, 0.353, 0.5413], ["N", 0.8987, 0.0386, 0.2958], ["N", 0.7208, 0.5365, 0.8243], ["Al", 0.5692, 0.1467, 0.8672], ["Al", 0.5726, 0.1217, 0.4731], ["Si", 0.5877, 0.0718, 0.2461], ["N", 0.8124, 0.8291, 0.417], ["N", 0.5468, 0.7794, 0.14], ["Si", 0.8954, 0.0326, 0.1378], ["N", 0.8585, 0.1437, 0.048], ["Al", 0.944, 0.2302, 0.6784], ["N", 0.0281, 0.5611, 0.1731], ["Al", 0.456, 0.9037, 0.4118], ["Al", 0.3884, 0.5178, 0.6334], ["N", 0.0205, 0.6703, 0.532], ["Al", 0.0588, 0.9869, 0.2841], ["Al", 0.1278, 0.1113, 0.797], ["Si", 0.2284, 0.8141, 0.3806], ["N", 0.2456, 0.839, 0.5226], ["Al", 0.466, 0.6524, 0.0706], ["N", 0.3029, 0.3669, 0.2816], ["N", 0.0606, 0.3399, 0.7156], ["Al", 0.6861, 0.3755, 0.7907], ["N", 0.2661, 0.13, 0.1353], ["Al", 0.3266, 0.2679, 0.9046], ["Al", 0.4742, 0.2857, 0.6585], ["Al", 0.7019, 0.8827, 0.7813], ["N", 0.2111, 0.7423, 0.7289], ["N", 0.2476, 0.6176, 0.1199], ["Al", 0.8557, 0.5686, 0.1859], ["N", 0.3747, 0.3944, 0.0147], ["N", 0.9256, 0.2334, 0.4976], ["N", 0.3352, 0.9014, 0.2969], ["N", 0.4221, 0.4922, 0.4729], ["N", 0.7105, 0.6409, 0.5752], ["Al", 0.3299, 0.4774, 0.1625]]}, "run_times": ["r²SCAN and HSE06 on the channel's crystal in our DFT code (8 atoms): 8 s on 16 vCPUs (Intel Xeon).", "melt and quench of the insulator on the channel with PET-MAD, 10 runs (308 atoms): 594 to 1,898 s each on 16 vCPUs (AMD EPYC, Intel Xeon).", "r²SCAN relaxation of the stack in our DFT code, 10 runs (404 atoms): 124 to 900 s each on 16 vCPUs (AMD EPYC, Intel Xeon).", "melt, quench and vibrations of the glass with PET-MAD, on its energy's gradient, 6 runs (132 atoms): 6,051 to 6,151 s each on 4 vCPUs (AMD EPYC).", "r²SCAN relaxation of the glass in our DFT code, 6 runs (132 atoms): 72 to 266 s each on 16 vCPUs (AMD EPYC, Intel Xeon).", "levels of the glass in our DFT code, once with HSE06 and twice with dielectric-dependent PBE0, 6 runs (132 atoms): 98 to 280 s each on 16 vCPUs (AMD EPYC, Intel Xeon)."]}